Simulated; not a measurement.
{"title": "Pd dissolved in Ni₂Al₃", "series": ["Guests in Ni₂Al₃, on the Al site", "Guests in Ni₂Al₃, on the Ni site", "Pd in intermetallic compounds, on a host atom's site"], "method": "Plane-wave PAW DFT in our DFT code, in a neutral periodic cell of the ideal crystal, of fixed size, at 0 K, with no zero-point energy or spin–orbit coupling. The learned potential PET-MAD-S 1.6 proposed starting structures, and gives none of the values. r²SCAN relaxed them with quicker settings: a 2×2×2 k-mesh, a smearing of 0.2 eV, coarser grids, larger cores for a host's late metals, and plane waves that fade out around 390 eV. r²SCAN's energies are single points at those structures, on a 6×6×6 mesh (interpolated from a coarser one) with that cutoff at 510 eV and a search for lower electronic and magnetic states, and are extrapolated from a smearing of 0.1 eV to none. PBEsol, RPBE and optB86b-vdW gave single points on the coarse mesh, with spin only where r²SCAN has moments and with those structures stretched to each one's own lattice, and take r²SCAN's correction for the mesh.", "definitions": "A solution energy is that of putting one guest atom in the crystal, and is positive where that costs energy. The guest comes from face-centred cubic Pd. A removed host atom goes to a reservoir at either of two limits. Each is where the host meets that pure element (face-centred cubic Ni; face-centred cubic Al) or, if that comes first, where the other element's vacancies cost nothing. Each method has its own limits, which are named as in r²SCAN. These are outer bounds, which ignore antisites, the host's other compounds and any that the guest would form. A relaxation volume is by how much the defect would swell the crystal at a fixed shape (which the bulk modulus also assumes), from the cell's pressure. The strain energy is roughly what that swelling would take off the solution energy, and hasn't been taken off. A route's highest saddle includes the making of any vacancy, and so is its activation energy in equilibrium, along its easiest direction. Routes and sites that aren't listed aren't compared, and may be lower.", "known_errors": "These solution energies haven't been checked against measurements. In compounds, activation energies were on average 51% off the measured ones, and 9 of 10 were too high. That misses our mark for the values. In tests, a final mesh 1.6 times as dense moved 9 solution energies by 0.03 eV on average (0.9% of their size, and 0.06 eV at most). Cells of twice the size moved 15 solution energies by 0.05 eV on average (1.4% of their size, and 0.19 eV at most). VASP in our DFT code's place moved 9 solution energies by 0.01 eV on average (0.3% of their size, and 0.03 eV at most).", "doubts": ["Some of these results are doubtful; see the notes after them."], "host": {"name": "Ni₂Al₃", "structure": "Ni₂Al₃ type", "space_group": "P-3m1 (164)", "r²SCAN lattice constants, Å": [4.005, 4.005, 4.869], "r²SCAN bulk modulus, GPa": 145, "supercell": "90 sites, at least 11.96 Å from their images", "formation energy, eV per atom": {"r²SCAN": -0.64, "PBEsol": -0.62, "RPBE": -0.6, "optB86b-vdW": -0.62}, "r²SCAN mean Bader charges, e": {"Ni": -2.75, "Al": 1.83}, "r²SCAN chemical potentials, in eV from the pure elements'": {"Ni-rich": {"Ni": 0.0, "Al": -1.06}, "Al-rich": {"Ni": -1.6, "Al": 0.0}}}, "sites": {"on the Ni site": {"solution energy, eV": {"against pure Ni": {"r²SCAN": -0.21, "PBEsol": -0.22, "RPBE": -0.2, "optB86b-vdW": -0.17}, "Ni-rich": {"r²SCAN": -0.21, "PBEsol": -0.22, "RPBE": -0.2, "optB86b-vdW": -0.17}, "Al-rich": {"r²SCAN": -1.8, "PBEsol": -1.77, "RPBE": -1.69, "optB86b-vdW": -1.71}}, "agreement": "r²SCAN, PBEsol, RPBE and optB86b-vdW put its value against pure Ni from -0.22 to -0.17 eV, a spread of 24% of r²SCAN's value.", "in r²SCAN": {"guest's nearest atoms' distances, Å": {"Al": [2.47, 2.49, 2.49, 2.49, 2.52, 2.57, 2.57, 2.57], "Ni": [2.76, 2.76, 2.76]}, "guest's Bader charge, e": -3.06, "guest's Bader volume, Å³": 27.8, "guest's moment, μB": 0.0, "relaxation volume, Å³": 6.4, "those distances in the perfect crystal, Å": {"Al": [2.42, 2.42, 2.42, 2.42, 2.44, 2.52, 2.52, 2.52], "Ni": [2.72, 2.72, 2.72]}, "guest's distance from the site, Å": 0.04, "largest move of a host atom, Å": 0.07, "strain energy of the fixed cell, eV": 0.02, "atoms around the guest (x y z from it, Å)": "Al 0.00 0.00 2.47; Al -2.04 1.18 -0.80; Al 2.05 1.18 -0.80; Al 0.00 -2.36 -0.80; Al 0.00 0.00 -2.52; Al -2.06 -1.19 0.98; Al 2.06 -1.19 0.98; Al 0.00 2.38 0.98; Ni -2.02 -1.17 -1.48; Ni 2.02 -1.17 -1.48; Ni 0.00 2.33 -1.48"}}, "on the Al site": {"solution energy, eV": {"against pure Al": {"r²SCAN": 1.03, "PBEsol": 0.82, "RPBE": 0.78, "optB86b-vdW": 0.84}, "Ni-rich": {"r²SCAN": -0.04, "PBEsol": -0.22, "RPBE": -0.22, "optB86b-vdW": -0.19}, "Al-rich": {"r²SCAN": 1.03, "PBEsol": 0.82, "RPBE": 0.78, "optB86b-vdW": 0.84}}, "agreement": "r²SCAN, PBEsol, RPBE and optB86b-vdW put its value against pure Al from 0.78 to 1.03 eV, a spread of 24% of r²SCAN's value.", "in r²SCAN": {"guest's nearest atoms' distances, Å": {"Ni": [2.54, 2.55, 2.61, 2.61, 2.61], "Al": [2.6, 2.6, 2.6, 2.83, 2.83, 2.83]}, "guest's Bader charge, e": -1.13, "guest's Bader volume, Å³": 21.0, "guest's moment, μB": 0.0, "relaxation volume, Å³": 1.4, "those distances in the perfect crystal, Å": {"Ni": [2.42, 2.44, 2.52, 2.52, 2.52], "Al": [2.73, 2.73, 2.73, 2.88, 2.88, 2.88]}, "guest's distance from the site, Å": 0.06, "largest move of a host atom, Å": 0.15, "strain energy of the fixed cell, eV": 0.0, "atoms around the guest (x y z from it, Å)": "Ni 0.00 0.00 2.54; Ni 0.00 0.00 -2.55; Al 0.00 -2.21 1.37; Al -1.91 1.11 1.37; Al 1.91 1.11 1.37; Ni 0.00 -2.37 -1.09; Ni -2.05 1.19 -1.09; Ni 2.05 1.19 -1.09; Al -1.97 -1.14 -1.68; Al 1.97 -1.14 -1.68; Al 0.00 2.27 -1.68", "each Wyckoff site's energy over the lowest, with the quicker settings, eV": [["1a", 0.62], ["2d", 0.0]]}}}, "compared": {"Ni-rich": {"lowest of these sites": {"r²SCAN": "Ni site", "PBEsol": "Al site", "RPBE": "Al site", "optB86b-vdW": "Al site"}, "each route's highest saddle over the guest on its lowest site, eV": {"by Ni vacancies": {"r²SCAN": 4.69, "PBEsol": 4.52, "RPBE": 4.19, "optB86b-vdW": 4.35}, "by Al vacancies": {"r²SCAN": 3.19, "PBEsol": 3.01, "RPBE": 2.57, "optB86b-vdW": 2.79}}, "lowest of these routes": {"r²SCAN": "by Al vacancies", "PBEsol": "by Al vacancies", "RPBE": "by Al vacancies", "optB86b-vdW": "by Al vacancies"}}, "Al-rich": {"lowest of these sites": {"r²SCAN": "Ni site", "PBEsol": "Ni site", "RPBE": "Ni site", "optB86b-vdW": "Ni site"}, "each route's highest saddle over the guest on its lowest site, eV": {"by Ni vacancies": {"r²SCAN": 3.1, "PBEsol": 2.97, "RPBE": 2.69, "optB86b-vdW": 2.78}, "by Al vacancies": {"r²SCAN": 6.92, "PBEsol": 6.63, "RPBE": 6.03, "optB86b-vdW": 6.37}}, "lowest of these routes": {"r²SCAN": "by Ni vacancies", "PBEsol": "by Ni vacancies", "RPBE": "by Ni vacancies", "optB86b-vdW": "by Ni vacancies"}}}, "notes_on_the_results": {"doubts": ["The route by Ni vacancies has doubts, which its own record lists.", "The route by Al vacancies has doubts, which its own record lists."]}, "run_times": ["r²SCAN relaxation of the perfect supercell, in our DFT code (90 atoms): 26 s on 16 vCPUs (AMD EPYC).", "r²SCAN single points at the full cutoff, on the fine mesh with a search for lower electronic states, and on the coarse mesh, in our DFT code, 3 runs (90 atoms): 25 to 29 s each on one H100.", "single points in PBEsol, RPBE, optB86b-vdW, in our DFT code, 3 runs (90 atoms): 9 to 11 s each on one H100.", "relaxations of a reference crystal or molecule in each functional, in our DFT code, 8 runs (1 to 5 atoms): 6 to 34 s each on 8 vCPUs (AMD EPYC, Intel Xeon).", "a search for single sites' forms with the learned potential PET-MAD-S 1.6, which only proposes structures, 2 runs (90 atoms): 85 to 187 s each on 4 vCPUs (AMD EPYC).", "r²SCAN relaxations of one site, in our DFT code, 2 runs (90 atoms): 29 to 70 s each on 8 vCPUs (AMD EPYC 9755)."]}